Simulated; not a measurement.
{"formula": "YCu3Pt4O12", "space_group": "Im-3", "property": "orbital make-up of the electronic states", "method": {"name": "r²SCAN+U (U = 3 eV on Cu), with Löwdin's projections of the states", "program": "our DFT code", "known_error": "In our tests on eleven compounds of Cr to Ni, VASP's U, which acts on other orbitals than our DFT code's, gave the d states 1 to 9 points more of the valence edge, in one made the lowest empty state another band's, and moved the d states' centre up by up to 0.4 eV and the anion's p down by up to 0.6 in the five where those were compared, while another choice of orbitals often changes a share by 10 to 60% of itself."}, "notes": ["Our DFT code projects the states on free atoms' orbitals, made orthogonal by Löwdin's method, and our own script averages over energy, so counts and shares are approximate.", "A shell's centre is the mean energy of the middle 80% of its filled states, over all its element's atoms, and its marks are the means around their 10% and 90% points. Its count includes its share of the bonds, so a formally empty shell has one too.", "What a shell has below the lowest energy that is counted, as in the 2s bands of N, O and F, is left out, so its count can be short.", "Energies are from the Fermi level, and states are counted down to −12 eV. A shell may have gaps between its marks, so its centre is a mean and needn't be a level. Weight in a distant band can pull a mark far out, and the centre too.", "The U lowers the filled states of the shell that it acts on and raises the empty ones, so these figures depend on its size.", "Densities of states are of both spins, and are converged to about 5%, except beside narrow peaks and in dips. Those at the Fermi level are averaged over about 0.1 eV, so beside a steep edge they take in its tail.", "The rest of the states lies in shells that aren't named, such as most elements' outer s, or in no orbital, as between the atoms. Most metals' empty p shells aren't projected on, so their neighbours' counts and shares take in part of that weight.", "The d shell of Y is wide enough to take in part of the neighbours' states, so its weight in the filled states and at the Fermi level can be too high.", "These states are calculated without spin–orbit coupling, which would split Pt 5d.", "The remaining notes are on the crystal's structure and ground state.", "r²SCAN+U can choose the wrong magnetic order, or give one to a crystal that really has none."], "caution": "The crystal's structure or ground state is in some doubt; see the notes after the results.", "structure": {"cell": {"a": 7.545}, "sites": [["Y", "2a", 0, 0, 0], ["Cu", "6b", 0, 0.5, 0.5], ["Pt", "8c", 0.25, 0.25, 0.25], ["O", "24g", 0, 0.1653, 0.2989]], "relaxed_in": "r²SCAN+U (U = 3 eV on Cu)", "starting_structure": "a calculated one from the Open Quantum Materials Database"}, "values": {"filled_shells": {"Y 4d": {"electrons_per_atom": 1.1, "centre_eV": -5.13, "lower_mark_eV": -8.3, "upper_mark_eV": -2.1}, "Cu 3d": {"electrons_per_atom": 9.3, "centre_eV": -4.62, "lower_mark_eV": -6.9, "upper_mark_eV": -3.2}, "Pt 5d": {"electrons_per_atom": 7.7, "centre_eV": -4.96, "lower_mark_eV": -8.5, "upper_mark_eV": -1.7}, "O 2p": {"electrons_per_atom": 5.0, "centre_eV": -5.26, "lower_mark_eV": -8.4, "upper_mark_eV": -2.0}}, "states_at_the_fermi_level_per_eV_per_atom": 0.28, "mean_states_per_eV_per_atom_in_ranges_from_the_fermi_level": {"−1.5 to 0 eV": 0.19, "−0.3 to 0 eV": 0.17, "0 to 0.3 eV": 0.32, "0 to 1.5 eV": 0.33}, "shares_at_the_fermi_level_percent": {"Pt 5d": 43, "O 2p": 24, "Cu 3d": 19, "Y 4d": 1, "the rest": 14}, "states_at_the_fermi_level_per_eV_per_atom_of_its_element": {"Y 4d": 0.042, "Cu 3d": 0.35, "Pt 5d": 0.6, "O 2p": 0.11}}, "ground_state": {"method": "r²SCAN+U", "program": "our DFT code", "energy_above_hull_meV_per_atom": 101, "magnetic_order": "ferromagnetic", "kind_of_order_is_decided_in_this_method": false}, "notes_on_the_results": {"notes": ["Within 1.5 eV of the Fermi level the density of states, per eV and atom and averaged over about 0.1 eV, is highest (0.97) at −1.40 eV. It stays above half of that from −2.12 to −1.27 eV, which reaches beyond those 1.5 eV. Unaveraged, it is under 0.002, as in a gap or a very light band, from about −1.18 to −0.23 eV.", "The remaining notes are on the crystal's structure and ground state.", "The magnetic order is undecided, since the lowest states are too close to rank with confidence.", "The electrons with a U may settle in several states, and this is the lowest that a search found in this cell.", "The ground state's Fermi level lies about 0.2 eV above a gap of about 1.0 eV, with 1 electron between them for every 20 atoms.", "The crystal comes out as a metal with its U, which suits insulators: a U favours moments, and an order of charges or orbitals that would open a gap can be missed."]}, "run_times": {"this_property": ["Our DFT code, r²SCAN+U single point with density of states (20 atoms, 7×7×7 k-mesh, 12×12×12 k-mesh for the density of states, spin-polarised): 25 s on 16 vCPUs (AMD EPYC)."]}}